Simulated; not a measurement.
{"material": "amorphous SiO₂/largely crystalline HfO₂ with an oxide layer of 50% Ba and 50% Ta", "family": "dipole layers between amorphous silica and largely crystalline hafnia", "design": {"dopant": "Ta", "codopant": "Ba", "share": 50}, "added_cations_1e14_per_cm2": {"Ba": 3.63, "Ta": 3.63}, "method": "Learned potentials made this structure. NEP89 quenched the two films, and PET-MAD relaxed them, and then, with every mass set to 25 u, melted the middle of the stack at 5000 K, held it at 3200 K for 4.5 ps, cooled it to 1400 K in 9 ps and then to 100 K, and relaxed it. r²SCAN at 500 eV (PAW, Γ point, dipole correction) then relaxed it for up to 12 steps, towards 0.12 eV/Å. Atoms tagged 0 stayed where the potentials put them, and those tagged 2 moved as one body. The undoped stacks' and crystalline oxides' values were calculated beforehand in the DFT code, with the same PAW files. A threshold shift is the vacuum step of a blank, which is the same stack with a layer of HfO₂, less this stack's.", "check_against_measurements": "This method missed its check: for six elements, differences between mean shifts were 0.32 V off, where 0.25 was allowed and predicting no change gives 0.44. That supports a large change's direction, and not its size. The other quantities are unchecked. No measured shift was compared for Ba.", "limits": "There is no silicon channel, gate metal or fixed charge, and the layer was put at the interface by hand. The potentials have no explicit long-range electrostatics. PET-MAD's energies favour large dipoles more than r²SCAN's do, so it probably exaggerates differences between layers. The slab's free faces can set its gap. The melt's height is fixed by an assumed volume for each oxide, which the added thickness mostly repeats.", "note": "This is one small glass. Its step scatters from glass to glass by 0.6 to 1.2 V, depending on the layer, so only the mean of many is a prediction. A state's shares are as the DFT code divides it among the atoms, and another division would give other shares.", "zero_of_the_shifts": "The blank only adds HfO₂ to HfO₂, which should shift nothing, yet its vacuum step lies 0.26 ± 0.05 V from that of the stack with no layer, for an unknown cause. So the zero of these shifts is unsure by about that much, and those from the blank were mostly more negative than the measured ones.", "threshold_shift_of_all_cells_V": {"mean": -0.731, "standard_error": 0.082, "cells": 128, "mean_from_the_stack_with_no_layer": -0.466}, "r2SCAN": {"vacuum_step_hafnia_less_silica_eV": -1.278, "slab_gap_eV": 3.373, "highest_filled_state_shares": {"O": 0.94, "Si": 0.04, "Hf": 0.0, "Ta": 0.0, "Ba": 0.01}, "lowest_empty_state_shares": {"O": 0.34, "Si": 0.0, "Hf": 0.06, "Ta": 0.59, "Ba": 0.01}, "threshold_shift_V": 0.393, "largest_force_left_eV_per_angstrom": 0.11, "dopants": {"Ba": {"effective_coordination_number": 5.31, "oxygen_bond_angstrom": 2.723, "share_of_its_oxygens_on_Si": 0.23, "share_of_its_oxygens_on_Hf": 0.55}, "Ta": {"effective_coordination_number": 4.66, "oxygen_bond_angstrom": 1.942, "share_of_its_oxygens_on_Si": 0.0, "share_of_its_oxygens_on_Hf": 0.74}}, "Si_O_Si_bridges": 47, "oxygens_on_one_Si": 2, "O_O_bonds": 0}, "structure_from_the_learned_potentials": {"cell_angstrom": [10.5, 10.5, 30.0], "elements": "O Si O O O O Si O O O Si O O Si O O Si Si Si O O Si O O O Si Si O Si O O O Si O O Si Si O O Si O Si O Si O O O O Si Si O O Si O O Si O O Si O O O O O O O Si O O O Si O O O Hf O O O O O Hf O O Hf O O Hf O O O Hf O O O Hf O O O Hf O Hf O O O O O O O O O O O Hf O O Hf Hf Hf O O Hf O O Hf Hf Hf Hf Hf Hf Hf O O O Hf Hf Hf O O O O O O Hf O Ta O O O Ba O O O Ta O Ba O O O Ta Ta O Ba O Ba O O", "tags": "0100100010110011011101001011001101001001100010000001001000010111011011111122122211121122122121122121112221121222221121222221212221111111211112121111111111111111111111", "positions_angstrom": [[7.891, 5.193, 6.483], [9.274, 1.955, 10.795], [6.822, 0.282, 8.213], [1.609, 0.13, 8.163], [2.005, 1.5, 10.4], [0.536, 1.276, 6.042], [8.693, 3.921, 7.147], [8.406, 7.182, 8.184], [3.58, 8.969, 12.171], [0.491, 7.145, 8.076], [8.838, 4.781, 10.211], [7.841, 1.798, 10.014], [2.058, 3.404, 5.533], [9.74, 7.282, 9.123], [9.89, 5.975, 10.07], [7.099, 8.969, 10.095], [4.563, 2.6, 8.422], [2.461, 7.881, 11.689], [3.374, 5.034, 11.628], [7.346, 5.216, 10.662], [5.439, 8.671, 7.916], [9.936, 7.945, 11.862], [3.94, 5.146, 5.394], [1.858, 6.798, 5.804], [3.064, 5.189, 10.036], [4.308, 0.776, 6.093], [6.032, 6.047, 11.071], [9.729, 6.56, 12.568], [6.03, 9.64, 9.066], [7.02, 7.79, 6.01], [6.078, 9.858, 12.365], [3.993, 1.096, 12.119], [7.302, 1.797, 8.479], [9.811, 8.406, 10.252], [4.41, 7.724, 5.648], [0.564, 7.515, 6.48], [7.115, 8.757, 11.707], [9.622, 7.086, 5.852], [4.414, 2.258, 5.344], [3.23, 2.193, 11.173], [9.471, 1.23, 12.171], [1.221, 1.483, 8.966], [6.127, 2.892, 8.519], [3.434, 6.524, 6.13], [5.193, 6.643, 9.803], [3.928, 3.719, 7.467], [5.436, 10.142, 5.736], [4.317, 1.161, 7.684], [8.194, 6.815, 6.604], [3.628, 3.622, 5.878], [8.135, 2.38, 7.195], [2.721, 6.368, 12.352], [0.884, 2.815, 6.462], [3.536, 6.479, 7.74], [10.207, 1.561, 9.491], [1.424, 10.497, 6.541], [8.848, 4.271, 8.708], [2.868, 0.084, 5.805], [5.616, 8.594, 6.299], [9.391, 3.6, 11.17], [0.703, 9.109, 6.223], [6.511, 7.282, 12.006], [2.857, 3.54, 12.045], [4.83, 10.142, 10.065], [10.112, 3.799, 6.374], [4.165, 2.669, 9.964], [3.62, 6.549, 9.333], [1.507, 2.741, 7.978], [2.091, 7.562, 16.005], [8.603, 8.901, 12.373], [4.598, 10.139, 11.686], [2.735, 7.72, 10.071], [1.099, 8.721, 18.628], [2.814, 0.889, 17.342], [10.123, 0.684, 23.126], [8.376, 10.068, 22.84], [10.042, 0.942, 21.025], [6.624, 9.746, 24.651], [8.374, 7.344, 22.647], [8.371, 2.094, 22.64], [4.83, 7.678, 20.472], [1.734, 3.368, 18.729], [3.173, 0.957, 20.909], [4.872, 8.598, 24.228], [8.444, 5.947, 19.128], [6.631, 3.53, 20.883], [1.372, 8.6, 24.232], [1.372, 4.822, 22.842], [10.11, 3.38, 17.501], [4.872, 10.069, 22.837], [8.372, 3.345, 24.226], [4.999, 0.88, 19.022], [8.373, 4.819, 22.84], [8.245, 2.594, 15.354], [6.571, 4.905, 19.326], [3.124, 2.053, 24.596], [3.127, 7.304, 24.604], [3.033, 8.747, 20.516], [6.623, 5.933, 23.131], [6.619, 1.01, 21.063], [10.05, 10.118, 19.376], [1.247, 0.806, 19.22], [4.87, 4.821, 22.841], [6.619, 7.305, 24.599], [6.622, 2.053, 24.594], [3.058, 6.196, 20.946], [10.195, 6.178, 20.934], [4.869, 7.346, 22.644], [4.678, 8.898, 18.57], [4.87, 2.095, 22.64], [10.119, 2.052, 24.599], [1.372, 10.07, 22.839], [3.122, 0.684, 23.125], [1.369, 7.348, 22.65], [1.636, 2.674, 15.625], [8.226, 2.21, 20.544], [8.374, 8.598, 24.23], [3.26, 10.345, 19.107], [3.121, 9.746, 24.652], [1.369, 2.097, 22.642], [4.871, 3.345, 24.226], [10.124, 9.744, 24.655], [10.12, 7.302, 24.608], [1.369, 7.458, 20.531], [10.122, 5.935, 23.134], [1.381, 2.313, 20.575], [1.371, 3.348, 24.228], [6.624, 0.682, 23.124], [3.121, 5.936, 23.133], [6.666, 9.786, 18.408], [1.453, 6.019, 18.953], [4.909, 3.63, 18.971], [9.829, 8.543, 16.131], [8.445, 2.056, 17.178], [10.215, 4.828, 18.93], [4.97, 2.254, 20.561], [6.622, 4.494, 24.654], [6.632, 6.237, 20.963], [6.619, 8.682, 20.303], [7.798, 3.292, 18.703], [4.784, 6.166, 19.133], [10.122, 4.493, 24.656], [8.399, 7.502, 20.504], [3.12, 4.494, 24.656], [0.636, 7.682, 17.034], [10.096, 3.409, 20.386], [6.799, 8.378, 16.924], [8.345, 0.715, 19.086], [9.021, 0.175, 14.342], [6.857, 0.729, 16.98], [10.146, 8.719, 20.808], [9.993, 6.112, 17.136], [3.222, 4.82, 19.157], [1.003, 8.45, 12.131], [4.747, 2.405, 16.569], [4.988, 5.106, 11.897], [8.633, 8.636, 18.717], [8.01, 6.468, 15.161], [1.188, 2.048, 17.212], [8.043, 6.9, 16.868], [3.128, 3.498, 20.715], [4.527, 6.989, 16.487], [6.723, 5.604, 17.319], [9.576, 4.585, 14.034], [10.166, 0.843, 17.005], [3.388, 4.842, 17.323]]}, "structure_after_r2SCAN": {"cell_angstrom": [10.5, 10.5, 30.0], "elements": "O Si O O O O Si O O O Si O O Si O O Si Si Si O O Si O O O Si Si O Si O O O Si O O Si Si O O Si O Si O Si O O O O Si Si O O Si O O Si O O Si O O O O O O O Si O O O Si O O O Hf O O O O O Hf O O Hf O O Hf O O O Hf O O O Hf O O O Hf O Hf O O O O O O O O O O O Hf O O Hf Hf Hf O O Hf O O Hf Hf Hf Hf Hf Hf Hf O O O Hf Hf Hf O O O O O O Hf O Ta O O O Ba O O O Ta O Ba O O O Ta Ta O Ba O Ba O O", "tags": "0100100010110011011101001011001101001001100010000001001000010111011011111122122211121122122121122121112221121222221121222221212221111111211112121111111111111111111111", "positions_angstrom": [[7.891, 5.193, 6.483], [9.289, 1.949, 10.766], [6.822, 0.282, 8.213], [1.609, 0.13, 8.163], [1.99, 1.538, 10.408], [0.536, 1.276, 6.042], [8.693, 3.921, 7.147], [8.406, 7.182, 8.184], [3.689, 8.934, 12.229], [0.491, 7.145, 8.076], [8.858, 4.759, 10.215], [7.838, 1.822, 10.01], [2.058, 3.404, 5.533], [9.74, 7.282, 9.123], [9.856, 5.998, 10.095], [7.113, 8.974, 10.065], [4.563, 2.6, 8.422], [2.518, 7.928, 11.653], [3.377, 5.063, 11.628], [7.37, 5.149, 10.733], [5.439, 8.671, 7.916], [10.028, 8.145, 11.809], [3.94, 5.146, 5.394], [1.858, 6.798, 5.804], [3.075, 5.199, 10.04], [4.308, 0.776, 6.093], [6.066, 6.028, 11.062], [9.907, 6.777, 12.549], [6.03, 9.64, 9.066], [7.02, 7.79, 6.01], [6.13, 9.892, 12.35], [3.999, 1.089, 12.095], [7.302, 1.797, 8.479], [9.858, 8.468, 10.179], [4.41, 7.724, 5.648], [0.564, 7.515, 6.48], [7.16, 8.767, 11.671], [9.622, 7.086, 5.852], [4.414, 2.258, 5.344], [3.23, 2.207, 11.169], [9.457, 1.188, 12.117], [1.221, 1.483, 8.966], [6.127, 2.892, 8.519], [3.434, 6.524, 6.13], [5.259, 6.546, 9.744], [3.928, 3.719, 7.467], [5.436, 10.142, 5.736], [4.317, 1.161, 7.684], [8.194, 6.815, 6.604], [3.628, 3.622, 5.878], [8.135, 2.38, 7.195], [2.706, 6.406, 12.327], [0.884, 2.815, 6.462], [3.536, 6.479, 7.74], [10.197, 1.534, 9.453], [1.424, 10.497, 6.541], [8.848, 4.271, 8.708], [2.868, 0.084, 5.805], [5.616, 8.594, 6.299], [9.467, 3.582, 11.132], [0.703, 9.109, 6.223], [6.522, 7.308, 11.934], [2.912, 3.554, 12.071], [4.832, 10.134, 10.067], [10.112, 3.799, 6.374], [4.169, 2.674, 9.965], [3.675, 6.534, 9.32], [1.507, 2.741, 7.978], [1.617, 8.235, 15.471], [8.638, 9.004, 12.288], [4.634, 10.141, 11.682], [2.864, 7.752, 10.059], [0.642, 9.439, 18.056], [2.408, 1.602, 16.756], [9.668, 1.429, 22.531], [7.921, 10.813, 22.244], [9.606, 1.671, 20.437], [6.169, 10.491, 24.056], [7.92, 8.089, 22.052], [7.916, 2.839, 22.044], [4.368, 8.404, 19.873], [1.296, 4.1, 18.136], [2.726, 1.692, 20.326], [4.418, 9.343, 23.633], [7.999, 6.739, 18.537], [6.17, 4.276, 20.259], [0.917, 9.345, 23.636], [0.917, 5.566, 22.246], [9.683, 4.016, 16.917], [4.418, 10.814, 22.241], [7.917, 4.09, 23.63], [4.557, 1.617, 18.443], [7.919, 5.564, 22.244], [7.757, 3.19, 14.842], [6.127, 5.674, 18.7], [2.669, 2.798, 24.0], [2.673, 8.049, 24.009], [2.58, 9.474, 19.933], [6.168, 6.678, 22.535], [6.17, 1.756, 20.474], [9.602, 10.862, 18.802], [0.823, 1.543, 18.634], [4.416, 5.566, 22.245], [6.165, 8.05, 24.004], [6.167, 2.798, 23.998], [2.567, 6.901, 20.291], [9.757, 6.891, 20.337], [4.414, 8.09, 22.049], [4.238, 9.619, 17.977], [4.416, 2.839, 22.044], [9.664, 2.797, 24.003], [0.917, 10.814, 22.243], [2.668, 1.429, 22.529], [0.915, 8.092, 22.054], [1.171, 3.359, 15.064], [7.775, 2.967, 19.97], [7.919, 9.342, 23.635], [2.833, 11.073, 18.529], [2.667, 10.491, 24.056], [0.914, 2.842, 22.046], [4.416, 4.09, 23.63], [9.67, 10.489, 24.06], [9.665, 8.047, 24.012], [0.897, 8.206, 19.938], [9.667, 6.68, 22.538], [0.952, 3.049, 19.989], [0.916, 4.092, 23.632], [6.17, 1.427, 22.528], [2.667, 6.68, 22.537], [6.215, 10.49, 17.861], [0.902, 6.825, 18.254], [4.453, 4.373, 18.355], [9.288, 9.029, 15.811], [8.01, 2.737, 16.664], [9.695, 5.53, 18.35], [4.524, 2.997, 19.97], [6.167, 5.238, 24.058], [6.173, 6.976, 20.361], [6.124, 9.425, 19.776], [7.417, 4.086, 18.122], [4.342, 6.907, 18.509], [9.667, 5.238, 24.06], [7.928, 8.27, 19.932], [2.666, 5.238, 24.06], [0.248, 8.196, 16.596], [9.656, 4.124, 19.801], [6.416, 9.09, 16.347], [7.899, 1.497, 18.52], [8.29, 0.483, 14.14], [6.405, 1.405, 16.42], [9.71, 9.451, 20.24], [9.522, 6.619, 16.478], [2.803, 5.544, 18.54], [1.111, 8.638, 11.996], [4.347, 3.118, 15.952], [4.985, 5.158, 11.934], [8.121, 9.474, 18.251], [7.538, 7.191, 14.502], [0.757, 2.707, 16.664], [7.654, 7.594, 16.192], [2.692, 4.234, 20.118], [4.141, 7.722, 15.799], [6.296, 6.292, 16.701], [9.552, 4.896, 14.028], [9.73, 1.477, 16.498], [2.912, 5.604, 16.712]]}, "run_times": ["melt and quench of 2 cells with the learned potential PET-MAD, 64 runs (166 atoms): 1,967 to 9,373 s each on 4 vCPUs (AMD EPYC, Intel Xeon).", "r²SCAN relaxation, 128 runs (166 atoms): 128 to 1,095 s each on 16 vCPUs (AMD EPYC, Intel Xeon).", "HSE06 single point, 4 runs (166 atoms): 546 to 1,048 s each on 16 vCPUs (AMD EPYC, Intel Xeon)."]}